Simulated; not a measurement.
{"material": "amorphous SiO₂/largely crystalline HfO₂ with an oxide layer of 75% Ti and 25% Te", "family": "dipole layers between amorphous silica and largely crystalline hafnia", "design": {"dopant": "Ti", "codopant": "Te", "share": 25}, "added_cations_1e14_per_cm2": {"Te": 1.81, "Ti": 5.44}, "method": "Learned potentials made this structure. NEP89 quenched the two films, and PET-MAD relaxed them, and then, with every mass set to 25 u, melted the middle of the stack at 5000 K, held it at 3200 K for 4.5 ps, cooled it to 1400 K in 9 ps and then to 100 K, and relaxed it. r²SCAN at 500 eV (PAW, Γ point, dipole correction) then relaxed it for up to 12 steps, towards 0.12 eV/Å. Atoms tagged 0 stayed where the potentials put them, and those tagged 2 moved as one body. The undoped stacks' and crystalline oxides' values were calculated beforehand in the DFT code, with the same PAW files. A threshold shift is the vacuum step of a blank, which is the same stack with a layer of HfO₂, less this stack's.", "check_against_measurements": "This method missed its check: for six elements, differences between mean shifts were 0.32 V off, where 0.25 was allowed and predicting no change gives 0.44. That supports a large change's direction, and not its size. The other quantities are unchecked. No measured shift was compared for Te. Measured with Ti alone, in other stacks: about +0.25 V for 1 nm of its oxide (Maeng et al., Applied Physics Letters 96, 082905, 2010).", "limits": "There is no silicon channel, gate metal or fixed charge, and the layer was put at the interface by hand. The potentials have no explicit long-range electrostatics. PET-MAD's energies favour large dipoles more than r²SCAN's do, so it probably exaggerates differences between layers. The slab's free faces can set its gap. The melt's height is fixed by an assumed volume for each oxide, which the added thickness mostly repeats.", "note": "This is one small glass. Its step scatters from glass to glass by 0.6 to 1.2 V, depending on the layer, so only the mean of many is a prediction. A state's shares are as the DFT code divides it among the atoms, and another division would give other shares.", "zero_of_the_shifts": "The blank only adds HfO₂ to HfO₂, which should shift nothing, yet its vacuum step lies 0.26 ± 0.05 V from that of the stack with no layer, for an unknown cause. So the zero of these shifts is unsure by about that much, and those from the blank were mostly more negative than the measured ones.", "threshold_shift_of_all_cells_V": {"mean": -0.373, "standard_error": 0.063, "cells": 126, "mean_from_the_stack_with_no_layer": -0.104}, "r2SCAN": {"vacuum_step_hafnia_less_silica_eV": -1.012, "slab_gap_eV": 3.328, "highest_filled_state_shares": {"O": 0.93, "Si": 0.0, "Hf": 0.04, "Ti": 0.02, "Te": 0.01}, "lowest_empty_state_shares": {"O": 0.18, "Si": 0.01, "Hf": 0.01, "Ti": 0.77, "Te": 0.03}, "threshold_shift_V": -0.85, "largest_force_left_eV_per_angstrom": 0.037, "dopants": {"Te": {"effective_coordination_number": 3.51, "oxygen_bond_angstrom": 1.944, "share_of_its_oxygens_on_Si": 0.0, "share_of_its_oxygens_on_Hf": 0.71}, "Ti": {"effective_coordination_number": 4.36, "oxygen_bond_angstrom": 1.867, "share_of_its_oxygens_on_Si": 0.17, "share_of_its_oxygens_on_Hf": 0.62}}, "Si_O_Si_bridges": 46, "oxygens_on_one_Si": 4, "O_O_bonds": 0}, "structure_from_the_learned_potentials": {"cell_angstrom": [10.5, 10.5, 29.0], "elements": "O O O O Si O Si O O O O O Si O O Si Si Si O Si Si O O O Si O Si O O Si O O O Si O O O O O Si Si O O Si O O O O O Si Si O O O O O O Si Si O Si O O O Si Si O O Si O O Si O Hf Hf O O O O O O O O O O O O Hf O O Hf Hf O O O Hf Hf O O Hf O Hf Hf O Hf Hf Hf Hf O O Hf O Hf O O O O O O O O O O Hf O O O O Hf Hf Hf Hf O O O O Hf O Hf O O Hf O O O O O O Ti Ti O O O O Ti Ti O Te O Te O O O O Ti Ti O O", "tags": "010011110010000101000110111100010010000011101100100010111111000110101101212112222211122112221222111211121121112222121111211121222112122222212111111111111111111111111111", "positions_angstrom": [[7.958, 3.794, 7.552], [5.886, 8.506, 10.064], [5.118, 6.359, 5.252], [9.864, 5.05, 6.001], [2.85, 9.826, 9.423], [0.829, 2.97, 9.766], [3.409, 3.754, 10.997], [5.553, 0.774, 11.617], [9.252, 0.925, 7.703], [0.346, 1.408, 5.57], [4.921, 3.819, 11.589], [6.62, 9.999, 7.566], [1.799, 3.466, 8.514], [5.679, 4.941, 7.34], [5.818, 0.955, 5.392], [0.118, 7.711, 11.893], [1.825, 1.175, 6.248], [5.426, 8.027, 11.589], [1.164, 7.209, 6.458], [4.845, 2.131, 5.943], [5.746, 4.946, 5.708], [6.42, 3.82, 9.586], [7.349, 2.552, 11.628], [1.703, 10.051, 6.253], [1.412, 1.746, 10.682], [3.077, 9.494, 11.005], [7.95, 6.489, 11.656], [7.314, 5.024, 11.846], [5.318, 7.782, 7.581], [0.31, 5.913, 7.032], [3.46, 8.271, 5.906], [2.804, 2.279, 11.403], [8.858, 8.914, 8.732], [5.643, 9.071, 8.514], [4.231, 6.906, 11.588], [2.117, 8.838, 8.332], [7.311, 4.863, 5.243], [4.976, 3.59, 5.191], [1.847, 2.175, 7.536], [2.095, 8.552, 6.733], [9.358, 7.488, 9.273], [10.381, 9.241, 12.374], [7.448, 0.591, 9.741], [9.296, 1.217, 6.073], [5.807, 7.482, 16.1], [3.186, 3.85, 9.355], [4.357, 10.012, 8.832], [9.771, 6.56, 8.058], [8.168, 6.74, 10.069], [6.4, 3.652, 8.024], [5.002, 7.804, 5.981], [8.697, 2.614, 5.497], [0.118, 7.677, 10.273], [8.28, 0.032, 5.524], [9.918, 0.159, 10.115], [8.312, 0.295, 12.199], [2.614, 4.928, 11.787], [8.79, 0.026, 8.971], [7.119, 0.992, 11.303], [9.379, 6.76, 12.382], [6.719, 10.214, 5.928], [3.318, 1.574, 5.67], [5.481, 2.404, 7.453], [0.474, 1.302, 11.955], [9.861, 0.121, 11.731], [8.514, 4.124, 6.055], [1.937, 0.648, 9.597], [6.064, 8.851, 5.304], [6.49, 3.822, 11.176], [4.952, 9.062, 12.772], [1.253, 4.799, 7.765], [2.946, 6.372, 12.472], [6.313, 2.384, 21.985], [8.778, 9.561, 19.576], [7.778, 2.382, 23.378], [1.789, 9.296, 18.489], [10.2, 0.728, 20.193], [1.06, 5.884, 21.988], [1.06, 9.389, 21.985], [1.063, 2.388, 21.995], [9.036, 9.398, 21.787], [3.824, 7.638, 23.744], [7.791, 5.697, 14.97], [7.581, 4.258, 19.828], [10.047, 8.04, 17.322], [6.63, 4.13, 23.807], [3.787, 9.399, 21.788], [1.121, 0.73, 18.541], [0.773, 9.134, 15.235], [3.822, 4.136, 23.754], [5.2, 7.633, 22.278], [7.782, 5.881, 23.376], [8.318, 0.788, 16.275], [1.385, 7.637, 23.797], [9.038, 2.385, 21.796], [5.194, 0.635, 22.277], [6.174, 4.173, 18.257], [2.066, 5.37, 18.814], [0.283, 6.452, 15.059], [10.444, 0.637, 22.28], [4.948, 0.495, 20.127], [6.281, 7.634, 18.451], [3.498, 9.35, 19.711], [6.635, 7.632, 23.803], [3.735, 5.958, 19.746], [6.744, 0.888, 17.623], [7.782, 9.386, 23.374], [3.863, 2.158, 19.686], [7.682, 2.794, 17.774], [2.497, 0.619, 20.007], [2.532, 5.884, 23.374], [6.31, 9.384, 21.988], [2.531, 2.386, 23.382], [9.07, 4.136, 23.751], [2.105, 2.725, 18.758], [1.378, 0.634, 23.806], [10.111, 2.292, 18.048], [10.147, 5.684, 18.008], [2.528, 7.559, 20.02], [7.61, 6.08, 17.856], [9.069, 0.634, 23.752], [10.234, 7.586, 20.073], [5.223, 2.333, 18.158], [8.846, 5.941, 19.618], [6.627, 0.635, 23.803], [2.264, 7.046, 16.802], [3.82, 0.637, 23.751], [1.382, 4.138, 23.809], [10.447, 7.637, 22.275], [8.783, 2.52, 19.667], [1.121, 7.345, 18.496], [10.446, 4.134, 22.283], [7.264, 9.397, 18.054], [9.037, 5.887, 21.791], [9.074, 7.638, 23.744], [3.79, 5.882, 21.791], [2.531, 9.389, 23.372], [3.787, 2.389, 21.796], [5.194, 4.131, 22.282], [10.211, 4.094, 20.032], [6.311, 5.88, 21.992], [9.183, 6.602, 16.185], [5.036, 7.677, 20.158], [4.738, 4.08, 20.064], [2.311, 0.78, 16.784], [1.568, 7.264, 12.406], [5.559, 0.159, 16.123], [6.808, 7.467, 12.238], [9.631, 9.595, 16.174], [4.755, 9.102, 16.162], [3.207, 9.052, 15.269], [9.871, 10.244, 17.993], [5.059, 5.933, 18.285], [4.562, 8.928, 17.978], [0.854, 4.039, 18.233], [1.853, 7.374, 15.156], [0.114, 0.999, 15.373], [5.93, 5.834, 15.014], [7.734, 7.687, 19.871], [9.546, 2.417, 16.105], [0.644, 3.729, 16.45], [3.171, 6.413, 14.075], [2.989, 0.589, 13.668], [8.535, 8.412, 15.457], [1.973, 0.121, 15.201], [3.989, 0.012, 12.285], [5.719, 4.443, 16.23], [7.676, 0.817, 19.575]]}, "structure_after_r2SCAN": {"cell_angstrom": [10.5, 10.5, 29.0], "elements": "O O O O Si O Si O O O O O Si O O Si Si Si O Si Si O O O Si O Si O O Si O O O Si O O O O O Si Si O O Si O O O O O Si Si O O O O O O Si Si O Si O O O Si Si O O Si O O Si O Hf Hf O O O O O O O O O O O O Hf O O Hf Hf O O O Hf Hf O O Hf O Hf Hf O Hf Hf Hf Hf O O Hf O Hf O O O O O O O O O O Hf O O O O Hf Hf Hf Hf O O O O Hf O Hf O O Hf O O O O O O Ti Ti O O O O Ti Ti O Te O Te O O O O Ti Ti O O", "tags": "010011110010000101000110111100010010000011101100100010111111000110101101212112222211122112221222111211121121112222121111211121222112122222212111111111111111111111111111", "positions_angstrom": [[7.958, 3.794, 7.552], [5.998, 8.516, 10.024], [5.118, 6.359, 5.252], [9.864, 5.05, 6.001], [2.856, 9.808, 9.426], [0.875, 2.97, 9.794], [3.496, 3.694, 10.902], [5.675, 0.674, 11.627], [9.252, 0.925, 7.703], [0.346, 1.408, 5.57], [4.985, 3.801, 11.55], [6.62, 9.999, 7.566], [1.799, 3.466, 8.514], [5.679, 4.941, 7.34], [5.818, 0.955, 5.392], [0.261, 7.657, 11.87], [1.825, 1.175, 6.248], [5.549, 7.917, 11.496], [1.164, 7.209, 6.458], [4.845, 2.131, 5.943], [5.746, 4.946, 5.708], [6.49, 3.755, 9.586], [7.399, 2.516, 11.683], [1.703, 10.051, 6.253], [1.487, 1.735, 10.682], [3.068, 9.436, 10.988], [8.08, 6.429, 11.651], [7.426, 4.968, 11.828], [5.318, 7.782, 7.581], [0.31, 5.913, 7.032], [3.46, 8.271, 5.906], [2.893, 2.247, 11.379], [8.858, 8.914, 8.732], [5.643, 9.071, 8.514], [4.349, 6.822, 11.333], [2.117, 8.838, 8.332], [7.311, 4.863, 5.243], [4.976, 3.59, 5.191], [1.847, 2.175, 7.536], [2.095, 8.552, 6.733], [9.405, 7.502, 9.275], [10.514, 9.183, 12.373], [7.536, 0.617, 9.758], [9.296, 1.217, 6.073], [6.372, 6.762, 16.021], [3.255, 3.761, 9.263], [4.357, 10.012, 8.832], [9.771, 6.56, 8.058], [8.247, 6.714, 10.073], [6.4, 3.652, 8.024], [5.002, 7.804, 5.981], [8.697, 2.614, 5.497], [0.188, 7.679, 10.247], [8.28, 0.032, 5.524], [10.003, 0.103, 10.107], [8.434, 0.257, 12.2], [2.643, 4.893, 11.556], [8.847, 0.022, 8.985], [7.225, 0.954, 11.332], [9.52, 6.698, 12.357], [6.719, 10.214, 5.928], [3.318, 1.574, 5.67], [5.481, 2.404, 7.453], [0.571, 1.257, 11.95], [9.98, 0.061, 11.726], [8.514, 4.124, 6.055], [1.983, 0.653, 9.576], [6.064, 8.851, 5.304], [6.564, 3.78, 11.174], [5.02, 8.902, 12.676], [1.253, 4.799, 7.765], [3.097, 6.28, 12.256], [6.99, 1.637, 21.898], [9.431, 8.803, 19.49], [8.455, 1.635, 23.291], [2.423, 8.596, 18.418], [10.85, -0.011, 20.128], [1.737, 5.137, 21.901], [1.737, 8.642, 21.898], [1.74, 1.64, 21.908], [9.713, 8.65, 21.7], [4.501, 6.891, 23.657], [8.331, 5.06, 14.856], [8.23, 3.533, 19.758], [10.592, 7.335, 17.291], [7.307, 3.383, 23.72], [4.464, 8.652, 21.702], [1.748, 0.027, 18.519], [1.293, 8.518, 15.188], [4.499, 3.389, 23.668], [5.877, 6.886, 22.191], [8.46, 5.134, 23.29], [8.893, 0.081, 16.249], [2.062, 6.89, 23.71], [9.715, 1.638, 21.709], [5.871, -0.112, 22.19], [6.811, 3.453, 18.19], [2.723, 4.673, 18.68], [0.826, 5.797, 14.972], [11.121, -0.11, 22.193], [5.615, -0.242, 20.008], [6.91, 6.909, 18.368], [4.138, 8.622, 19.635], [7.312, 6.885, 23.716], [4.373, 5.226, 19.661], [7.34, 0.154, 17.598], [8.46, 8.639, 23.287], [4.504, 1.432, 19.609], [8.314, 2.068, 17.709], [3.158, -0.108, 19.951], [3.209, 5.137, 23.287], [6.987, 8.637, 21.901], [3.208, 1.639, 23.295], [9.747, 3.389, 23.664], [2.726, 2.027, 18.758], [2.056, -0.113, 23.719], [10.728, 1.578, 17.986], [10.787, 4.977, 17.929], [3.171, 6.826, 19.916], [8.242, 5.346, 17.768], [9.746, -0.113, 23.665], [10.888, 6.851, 19.996], [5.851, 1.616, 18.074], [9.499, 5.213, 19.541], [7.304, -0.112, 23.716], [2.885, 6.427, 16.684], [4.498, -0.11, 23.664], [2.059, 3.391, 23.722], [11.124, 6.89, 22.188], [9.415, 1.795, 19.611], [1.759, 6.643, 18.395], [11.123, 3.387, 22.196], [7.907, 8.667, 17.997], [9.714, 5.14, 21.704], [9.752, 6.891, 23.657], [4.467, 5.135, 21.704], [3.208, 8.642, 23.285], [4.464, 1.642, 21.709], [5.872, 3.384, 22.195], [10.872, 3.363, 19.949], [6.988, 5.133, 21.905], [9.743, 5.92, 16.115], [5.686, 6.938, 20.069], [5.394, 3.349, 19.977], [2.896, 0.197, 16.78], [1.729, 7.189, 12.33], [6.17, -0.579, 16.08], [6.915, 7.395, 12.205], [10.164, 8.929, 16.143], [5.303, 8.409, 16.081], [3.748, 8.552, 15.2], [10.506, 9.548, 17.934], [5.695, 5.206, 18.2], [5.189, 8.206, 17.904], [1.495, 3.339, 18.159], [2.316, 6.831, 15.09], [0.654, 0.341, 15.354], [6.488, 5.117, 14.972], [8.375, 6.936, 19.785], [10.107, 1.75, 16.088], [1.24, 3.013, 16.391], [3.529, 6.141, 13.797], [3.259, 0.35, 13.712], [9.101, 7.716, 15.403], [2.5, -0.447, 15.217], [4.116, -0.124, 12.229], [6.383, 3.708, 16.162], [8.338, 0.088, 19.502]]}, "run_times": ["melt and quench of 2 cells with the learned potential PET-MAD, 64 runs (168 atoms): 2,744 to 5,994 s each on 4 vCPUs (AMD EPYC, Intel Xeon).", "r²SCAN relaxation, 128 runs (168 atoms): 97 to 1,153 s each on 16 vCPUs (AMD EPYC, Intel Xeon).", "HSE06 single point, 4 runs (168 atoms): 422 to 689 s each on 16 vCPUs (AMD EPYC, Intel Xeon)."]}